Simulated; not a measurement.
{"formula": "BiCu3S3", "space_group": "P2_12_12_1", "property": "the gap's shift by zero-point motion and by warming, and its slope", "method": {"name": "the gap with temperature, starting from the crystal as relaxed in r²SCAN", "program": "VASP 6.6.1; our DFT code; the learned potential PET-OMAD; the learned potential PET-MAD", "settings": {"functional": "r2SCAN"}, "run_in": "r²SCAN", "in_general": "Second-order perturbation theory (Allen, Heine and Cardona, non-adiabatic) shifts the ground state's band edges by PBEsol's or r²SCAN's harmonic phonons, corrected for long polar waves. Thermal expansion comes from a learned potential, which relaxes the crystal itself, and its effect from the ground state's method. Anharmonicity, spin–orbit coupling and excitons are omitted. PBE's zero-point shifts mostly lie within 25% of measured ones (Miglio and others, 2020), and slopes are usually too gentle. A run that names no functional takes r²SCAN where the tool allows that for the crystal, and otherwise PBEsol. In our tests on 15 crystals, r²SCAN's zero-point shifts were 40% over measured ones at the median. PBEsol's shifts are ABINIT's or Quantum ESPRESSO 7.5's, with our own pseudopotentials. r²SCAN's are VASP's, from displaced supercells. Our scripts join the sums and work out α, the expansion, supercells' force constants and, outside ABINIT, the longest waves."}, "values": {"zero-point_shift_of_the_gap_with_r²SCAN's_phonons_in_meV": null, "shift_of_the_gap_at_300_K_from_the_static_crystal's_with_r²SCAN's_phonons_in_meV": null, "change_of_the_gap_with_temperature_near_300_K_with_r²SCAN's_phonons_in_meV/K": null, "change_of_the_gap_with_temperature_near_300_K_at_a_fixed_lattice_with_r²SCAN's_phonons_in_meV/K": -0.468, "zero-point_shift_of_the_gap_at_a_fixed_lattice_with_r²SCAN's_phonons_in_meV": -62, "shift_of_the_gap_at_300_K_at_a_fixed_lattice_with_r²SCAN's_phonons_in_meV": -171, "band_gap_at_300_K_with_r²SCAN's_phonons_in_eV": null, "Fröhlich_coupling_α_of_the_more_strongly_coupled_carrier_with_r²SCAN's_phonons": 0.8}, "structure": {"cell": {"a": 6.659, "b": 7.73, "c": 10.46}, "sites": [["Bi", "4a", 0.1232, 0.1961, 0.263], ["Cu", "4a", 0.0256, 0.5599, 0.5417], ["Cu", "4a", 0.0645, 0.1734, 0.5962], ["Cu", "4a", 0.1282, 0.3637, 0.9145], ["S", "4a", 0.0932, 0.8088, 0.4271], ["S", "4a", 0.1019, 0.8271, 0.0585], ["S", "4a", 0.118, 0.5514, 0.7491]], "relaxed_in": "r²SCAN", "starting_structure": "a measured one from the Crystallography Open Database"}, "notes_on_the_results": {"notes": ["The gap with temperature, by the non-adiabatic theory of Allen, Heine and Cardona in VASP, with r²SCAN's electrons and harmonic phonons in the ground state's own cell. Relaxed again in this calculation, the atoms move by up to 0.01 Å. Between the ground state's band edges this calculation has a gap of 1.00 eV.", "At a fixed lattice, zero-point motion moves the valence edge (at Γ) by +15 meV and the conduction edge (at a point near k = (0.5, 0.12, 0.5)) by −47, and so the gap by −62. At 300 K these are +14, −157 and −171 meV.", "For comparison, the long-range field of polar phonons alone would bind a hole by 17 meV (α = 0.79, with ⟨√m⟩² = 1.3 electron masses), and an electron by 14 meV (α = 0.68, with ⟨√m⟩² = 0.97 electron masses). That is Fröhlich's αħω, with ε∞ = 10.3, ε₀ = 14.0 and a mean polar phonon of 21 meV. The Born charges and ε∞ are by perturbation theory in our DFT code, with r²SCAN.", "The phonons' mean energy is 20 meV. The atoms' root mean square displacements along one axis at 0 and 300 K are, in pm: S 5.6 and 14.1; Cu 5.9 and 17.4; Bi 4.0 and 13.9.", "The crystal distorts, or has imaginary modes at rest or under a slight strain, in the learned potential PET-OMAD, which relaxes the structure in place of DFT. The thermal expansion is left out, since in the learned potential PET-MAD, which relaxes the structure in place of DFT, a deformation that keeps the crystal's symmetry lowers its energy, or costs next to nothing, at rest or under a slight strain.", "Without the expansion there are no totals. At a fixed lattice, the gap changes by −0.468 meV/K near 300 K.", "The phonons were calculated in one supercell, of 56 atoms and with one wave vector for its electrons, and interpolated to a mesh of 12×10×8, with a correction for longer polar waves. Halving that mesh moves the shifts at 0 and 300 K by 9 and 8 meV, and the slope by 0.07 meV/K. The interpolation has the atoms' dipoles but not their quadrupoles, which overstates the piezoelectric coupling to sound, and can steepen the gap's fall by a few hundredths of a meV/K. The conduction edge's shift was taken 0.06 Å⁻¹ from it, at the nearest point that the sums' meshes hold, which makes it less sure. A few long sound waves come out imaginary or next to zero from the interpolation, and the imaginary ones are left out. Spin–orbit coupling is left out, which with Bi can change an edge and its shift."]}, "run_times": {"this_calculation": ["Our DFT code, r²SCAN single point (28 atoms, 54 k-points): 38 s on 4 vCPUs (AMD EPYC).", "Our DFT code, r²SCAN DFPT permittivity and Born charges with their ground state (28 atoms, 54 k-points, 54-point k-mesh for the density and further k-points of its own for the field's response): 5.7 min on 16 vCPUs (Intel Xeon).", "The learned potential PET-OMAD, relaxation (28 atoms): 28 s on 4 vCPUs (AMD EPYC).", "The learned potential PET-MAD, relaxation and elastic constants (28 atoms): 53 s on 4 vCPUs (AMD EPYC).", "Our DFT code, r²SCAN single point with band energies, 3 runs (28 atoms, 54 k-points): from 18 s (bands at 1 k-point) to 24 s (bands at 12 k-points) on 16 vCPUs (AMD EPYC), summing to 62 s."]}}